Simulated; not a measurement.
{"title": "Infrared bands before and after a step. First ligand exchange, on GaN(10-10), with one NH₂ on each top Ga and one H on each top N: SiMe₃(NMe₂) binds at N–H and loses NMe₂ as HNMe₂", "sort": "first ligand exchange", "process": "Steps of this sort occur in an inhibitor's adsorption for area-selective deposition. These molecules and this surface are one of many combinations that were calculated for comparison, and need not be a working process.", "equation": "N–H* + SiMe₃(NMe₂) → N–SiMe₃* + HNMe₂", "notation": "A star marks what is bound to the surface. Me is methyl and NMe₂ is dimethylamido.", "surface": "GaN(10-10), with one NH₂ on each top Ga and one H on each top N", "molecules": ["SiMe₃(NMe₂), (dimethylamino)trimethylsilane (DMATMS)", "HNMe₂, dimethylamine"], "series": [{"series": "on several surfaces: SiMe₃(NMe₂) binds at X–H and loses NMe₂ as HNMe₂", "what_changes": "the surface", "here": "GaN(10-10), with one NH₂ on each top Ga and one H on each top N"}], "method": {"structures": "The slab was cut from the bulk crystal, with 4 bilayers and the same ending on its back. That and the lowest 2 bilayers are held. The best arrangements from annealing with the learned potential PET-MAD-S were at most 0.01 eV lower in DFT. The cell has r²SCAN+rVV10's own lattice constants. A learned potential (or in a few steps a rule) proposed the step's product, and r²SCAN+rVV10 in our DFT code relaxed it and the surface before the step. Lower forms may exist. The periodic cell is 10.85 by 10.35 Å at 118°, with about 10 Å of vacuum along z. For this record each method relaxed all but the 72 held atoms again, in that same cell, by our quasi-Newton optimiser on VASP's forces, to 0.015 eV/Å unless a doubt says otherwise.", "dft": "Plane-wave PAW DFT in VASP 6.6.1, with a cutoff of 520 eV, the Γ point alone, Gaussian smearing of 0.01 eV, a dipole correction, and no spin unless a note says so. A value is r²SCAN+rVV10's unless it names another method.", "vibrations": "Each method's force constants are from central differences of its forces, at ±0.03 Å, or ±0.015 Å for an H on C, N, O, F or another H. Only the atoms whose positions are listed move: the added and the reacting groups, some other groups whose bond to H the step stretches, shortens or turns, and some of the atoms that hold them. The others are held in place, and atoms that a translation of the slab relates share their constants.", "bands": "A band gathers nearby modes with one assignment, and gives their summed intensity and their mean wavenumber, weighted by the intensities of r²SCAN+rVV10's modes. Another method's modes, and those with every moving H replaced by D, are matched by overlap, and left out where that is poor. Modes under 300 cm⁻¹ aren't given, nor the slab's own, nor most that are dark because like groups move out of phase. A band's coupling is the kinetic energy that the held neighbours would have as free masses, as a share of its own. It's stated from 4%, where the band is less sure, and the band is left out from 8%, or from 30% for a ligand's own motion. Some that are given still lie among the slab's own phonons, and would mix with them.", "assignments": "Our code makes the assignments, by each bond's share of the potential energy and the bends' kinetic energies. Shares are rough for bends, and for bonds in a ring or a bridge, so a name with a share under half is unsure too. “On” lists a group's bonded neighbours, and a dash says nothing of a bond's order. Symmetric and antisymmetric compare a bridge's bonds to like atoms, and otherwise the like bonds of the atom that is named first. A skeletal bend changes the directions of the named atom's bonds to heavy atoms. Its share is scaled down above 1100 cm⁻¹, where such motion is mostly recoil. A group is called hydrogen-bonded if its H points towards a C, N, O or F within 2.2 Å, and weakly so within 2.6 Å. Those limits are 2.3 and 2.9 Å for a heavier chalcogen or halogen, and 1.8 and 2.05 Å for a hydride. A force constant is the Cartesian one between the bond's two atoms, along the bond, and not a valence one.", "intensities": "An intensity is the usual double-harmonic one, per mole of cells, for only the named directions of the field. The normal one is from the slope of the whole cell's dipole, so it includes the slab's screening, and is that for a field in the vacuum. That slope is found from the forces in fields of ±0.1 V/Å. The in-plane one sums both directions, from PBEsol's Born charges by perturbation theory, with no dipole correction. These are rough on so few k-points, and what their sum misses zero by is taken off the slab's own heavy atoms. ", "anharmonicity": "“With anharmonicity” is an estimate for stretches of H, which takes each bond as a Morse oscillator whose exponent is from DFT's forces at ±0.06 Å, with one exponent for all of a carbon's H. It's rough for hydrogen-bonded groups."}, "known_errors": ["Against 31 measured bands of groups on semiconductors, r²SCAN+rVV10's wavenumbers (with anharmonicity for stretches of H, and otherwise harmonic) are a median 0.6% off, or 12 cm⁻¹, with 12 too high. 30 are within 6%, and the worst is 7% off. Of 23 differences of 20 cm⁻¹ or more between like bands, 23 have the right sign, and their median error is 30%. That passed our marks, which were a median of 2.5%, nine in ten within 6%, four signs in five, and differences to 50%.", "Intensities weren't checked on surfaces. In 21 measured bands of 8 small gases, r²SCAN+rVV10's are a median 18% off, and lie between 0.7 and 1.6 times the measured ones, which are themselves unsure by 10 to 20%.", "On 10 structures, letting one more shell of atoms move moved the bands above 1200 cm⁻¹ by a median of under 0.1% (at most 0.9%), and moved or split the lower ones by a median 0.7% (at most 7.4%). The former's intensities of over 10 km/mol changed by a median of under 1% (at most 87%).", "On 10 structures, a cutoff of 800 eV with finer grids (or on a metal a finer k-mesh and semicore shells) moved the bands above 1200 cm⁻¹ by a median 0.4% (at most 0.9%), and moved or split the lower ones by a median 0.2% (at most 2.1%). The former's intensities of over 10 km/mol changed by a median 3% (at most 25%).", "Wavenumbers are unscaled, and are for this one structure at rest, with its periodic images moving in phase. Overtones, Fermi resonances, line widths, temperature, other conformers and sites, and coupling to groups that are held are all left out."], "before_the_step": {"moving_atoms": "Ga₂N₃H₅", "modes_given": "15 of 30", "bands": [{"assignment": "antisymmetric N–H stretch of weakly hydrogen-bonded NH₂ on Ga", "at": "N103 N109", "modes": 2, "harmonic_per_cm": {"r²SCAN+rVV10": 3513, "rev-vdW-DF2": 3406, "PBEsol": 3434}, "with_anharmonicity_per_cm": 3351, "harmonic_with_D_per_cm": 2582, "normal_intensity_km_per_mol": {"r²SCAN+rVV10": 0.1, "rev-vdW-DF2": 0.1, "PBEsol": 0.4}, "bond_Å": {"r²SCAN+rVV10": 1.017, "rev-vdW-DF2": 1.026, "PBEsol": 1.027}, "force_constant_eV_per_Å2": 40.3}, {"assignment": "symmetric N–H stretch of weakly hydrogen-bonded NH₂ on Ga", "at": "N103 N109", "modes": 2, "harmonic_per_cm": {"r²SCAN+rVV10": 3394, "rev-vdW-DF2": 3285, "PBEsol": 3274}, "range_per_cm": [3394, 3402], "with_anharmonicity_per_cm": 3226, "harmonic_with_D_per_cm": 2458, "normal_intensity_km_per_mol": {"r²SCAN+rVV10": 0.0, "rev-vdW-DF2": 0.0, "PBEsol": 0.0}, "bond_Å": {"r²SCAN+rVV10": 1.02, "rev-vdW-DF2": 1.029, "PBEsol": 1.032}, "force_constant_eV_per_Å2": 39.2, "hydrogen_bond": "2.25 Å from H to N"}, {"assignment": "N–H stretch of weakly hydrogen-bonded NH on three Ga", "at": "N96", "modes": 1, "harmonic_per_cm": {"r²SCAN+rVV10": 3329, "rev-vdW-DF2": 3214, "PBEsol": 3193}, "with_anharmonicity_per_cm": 3154, "harmonic_with_D_per_cm": 2432, "bond_Å": {"r²SCAN+rVV10": 1.027, "rev-vdW-DF2": 1.037, "PBEsol": 1.04}, "force_constant_eV_per_Å2": 37.2, "hydrogen_bond": "2.26 Å from H to N"}, {"assignment": "scissor of NH₂ on Ga", "at": "N103 N109", "modes": 2, "harmonic_per_cm": {"r²SCAN+rVV10": 1564, "rev-vdW-DF2": 1523, "PBEsol": 1499}, "range_per_cm": [1564, 1587], "harmonic_with_D_per_cm": 1149}, {"assignment": "bend of NH on three Ga", "at": "N96", "modes": 1, "harmonic_per_cm": {"r²SCAN+rVV10": 1036, "rev-vdW-DF2": 1025, "PBEsol": 1035}, "harmonic_with_D_per_cm": 773, "normal_intensity_km_per_mol": {"r²SCAN+rVV10": 0.0, "rev-vdW-DF2": 0.0, "PBEsol": 0.0}}, {"assignment": "bend of NH on three Ga", "at": "N96", "modes": 1, "harmonic_per_cm": {"r²SCAN+rVV10": 992, "rev-vdW-DF2": 983, "PBEsol": 977}, "harmonic_with_D_per_cm": 756, "normal_intensity_km_per_mol": {"r²SCAN+rVV10": 0.2, "rev-vdW-DF2": 0.1, "PBEsol": 0.1}}, {"assignment": "rock of NH₂ on Ga", "at": "N103 N109", "modes": 2, "harmonic_per_cm": {"r²SCAN+rVV10": 849, "rev-vdW-DF2": 844, "PBEsol": 841}, "range_per_cm": [849, 857], "harmonic_with_D_per_cm": 624, "normal_intensity_km_per_mol": {"r²SCAN+rVV10": 0.7, "rev-vdW-DF2": 0.5, "PBEsol": 0.7}}, {"assignment": "wag of NH₂ on Ga", "at": "N103 N109", "modes": 2, "harmonic_per_cm": {"r²SCAN+rVV10": 701, "rev-vdW-DF2": 705, "PBEsol": 700}, "range_per_cm": [694, 702], "harmonic_with_D_per_cm": 521}, {"assignment": "Ga–N stretch of NH₂ on Ga", "at": "N103 N109", "modes": 2, "harmonic_per_cm": {"r²SCAN+rVV10": 597, "rev-vdW-DF2": 574, "PBEsol": 579}, "range_per_cm": [588, 598], "harmonic_with_D_per_cm": 577, "bond_Å": {"r²SCAN+rVV10": 1.892, "rev-vdW-DF2": 1.904, "PBEsol": 1.894}, "force_constant_eV_per_Å2": 13.5}], "strongest_left_out_for_their_coupling": ["antisymmetric Ga–N stretch of NH on three Ga", "torsion of NH₂ on Ga", "symmetric Ga–N stretch of NH on three Ga"], "agreement": "rev-vdW-DF2's wavenumbers lie a mean 2.0% below r²SCAN+rVV10's, and it agrees on the order of 8 of 8 pairs of bands 20 to 200 cm⁻¹ apart. PBEsol's wavenumbers lie a mean 2.2% below r²SCAN+rVV10's, and it agrees on the order of 8 of 8 pairs of bands 20 to 200 cm⁻¹ apart."}, "after_the_step": {"moving_atoms": "Ga₂SiC₃H₁₃N₃", "modes_given": "41 of 66", "bands": [{"assignment": "antisymmetric N–H stretch of hydrogen-bonded NH₂ on Ga", "at": "N103", "modes": 1, "harmonic_per_cm": {"r²SCAN+rVV10": 3550, "rev-vdW-DF2": 3444, "PBEsol": 3436}, "with_anharmonicity_per_cm": 3392, "harmonic_with_D_per_cm": 2605, "bond_Å": {"r²SCAN+rVV10": 1.014, "rev-vdW-DF2": 1.023, "PBEsol": 1.026}, "force_constant_eV_per_Å2": 41.1, "hydrogen_bond": "2.53 Å from H to C"}, {"assignment": "N–H stretch of weakly hydrogen-bonded NH on Ga and Si", "at": "N109", "modes": 1, "harmonic_per_cm": {"r²SCAN+rVV10": 3413, "rev-vdW-DF2": 3303, "PBEsol": 3275}, "with_anharmonicity_per_cm": 3246, "harmonic_with_D_per_cm": 2492, "normal_intensity_km_per_mol": {"r²SCAN+rVV10": 1.2, "rev-vdW-DF2": 1.5, "PBEsol": 7.6}, "bond_Å": {"r²SCAN+rVV10": 1.021, "rev-vdW-DF2": 1.031, "PBEsol": 1.035}, "force_constant_eV_per_Å2": 38.9, "hydrogen_bond": "2.38 Å from H to N"}, {"assignment": "N–H stretch of weakly hydrogen-bonded NH on three Ga", "at": "N96", "modes": 1, "harmonic_per_cm": {"r²SCAN+rVV10": 3399, "rev-vdW-DF2": 3294, "PBEsol": 3269}, "with_anharmonicity_per_cm": 3234, "harmonic_with_D_per_cm": 2483, "bond_Å": {"r²SCAN+rVV10": 1.023, "rev-vdW-DF2": 1.032, "PBEsol": 1.036}, "force_constant_eV_per_Å2": 38.8, "hydrogen_bond": "2.54 Å from H to N"}, {"assignment": "N–H stretch of hydrogen-bonded NH₂ on Ga", "at": "N103", "modes": 1, "harmonic_per_cm": {"r²SCAN+rVV10": 3389, "rev-vdW-DF2": 3275, "PBEsol": 3260}, "with_anharmonicity_per_cm": 3218, "harmonic_with_D_per_cm": 2458, "normal_intensity_km_per_mol": {"r²SCAN+rVV10": 0.2, "rev-vdW-DF2": 0.2, "PBEsol": 0.1}, "bond_Å": {"r²SCAN+rVV10": 1.021, "rev-vdW-DF2": 1.031, "PBEsol": 1.034}, "force_constant_eV_per_Å2": 38.6, "hydrogen_bond": "2.19 Å from H to N"}, {"assignment": "antisymmetric C–H stretch of CH₃ on Si", "at": "C146 C150 C154", "modes": 6, "harmonic_per_cm": {"r²SCAN+rVV10": 3093, "rev-vdW-DF2": 3010, "PBEsol": 3021}, "range_per_cm": [3070, 3112], "with_anharmonicity_per_cm": 2966, "harmonic_with_D_per_cm": 2287, "normal_intensity_km_per_mol": {"r²SCAN+rVV10": 22, "rev-vdW-DF2": 19, "PBEsol": 15}, "in_plane_intensity_km_per_mol": {"PBEsol": 61}, "bond_Å": {"r²SCAN+rVV10": 1.095, "rev-vdW-DF2": 1.103, "PBEsol": 1.105}, "force_constant_eV_per_Å2": 29.9}, {"assignment": "symmetric C–H stretch of CH₃ on Si", "at": "C146 C150 C154", "modes": 3, "harmonic_per_cm": {"r²SCAN+rVV10": 3003, "rev-vdW-DF2": 2926, "PBEsol": 2937}, "range_per_cm": [2997, 3023], "with_anharmonicity_per_cm": 2875, "harmonic_with_D_per_cm": 2157, "normal_intensity_km_per_mol": {"r²SCAN+rVV10": 4.1, "rev-vdW-DF2": 4.7, "PBEsol": 6.6}, "in_plane_intensity_km_per_mol": {"PBEsol": 37}, "bond_Å": {"r²SCAN+rVV10": 1.095, "rev-vdW-DF2": 1.103, "PBEsol": 1.105}, "force_constant_eV_per_Å2": 29.9}, {"assignment": "scissor of NH₂ on Ga", "at": "N103", "modes": 1, "harmonic_per_cm": {"r²SCAN+rVV10": 1568, "rev-vdW-DF2": 1531, "PBEsol": 1510}, "harmonic_with_D_per_cm": 1151, "in_plane_intensity_km_per_mol": {"PBEsol": 0.2}}, {"assignment": "antisymmetric deformation of CH₃ on Si", "at": "C146 C150 C154", "modes": 6, "harmonic_per_cm": {"r²SCAN+rVV10": 1444, "rev-vdW-DF2": 1405, "PBEsol": 1387}, "range_per_cm": [1425, 1454], "by_field_per_cm": {"normal": 1451, "in_plane": 1441}, "harmonic_with_D_per_cm": 1042, "normal_intensity_km_per_mol": {"r²SCAN+rVV10": 11, "rev-vdW-DF2": 10, "PBEsol": 5.0}, "in_plane_intensity_km_per_mol": {"PBEsol": 18}}, {"assignment": "umbrella of CH₃ on Si", "at": "C146 C150 C154", "modes": 3, "harmonic_per_cm": {"r²SCAN+rVV10": 1261, "rev-vdW-DF2": 1233, "PBEsol": 1205}, "range_per_cm": [1259, 1271], "harmonic_with_D_per_cm": 1002, "normal_intensity_km_per_mol": {"r²SCAN+rVV10": 18, "rev-vdW-DF2": 15, "PBEsol": 22}, "in_plane_intensity_km_per_mol": {"PBEsol": 110}}, {"assignment": "bend of NH on Ga and Si", "at": "N109", "modes": 1, "harmonic_per_cm": {"r²SCAN+rVV10": 1179, "rev-vdW-DF2": 1160, "PBEsol": 1163}}, {"assignment": "bend of NH on three Ga", "at": "N96", "modes": 2, "harmonic_per_cm": {"r²SCAN+rVV10": 960, "rev-vdW-DF2": 946, "PBEsol": 961}, "range_per_cm": [950, 973], "harmonic_with_D_per_cm": 733}, {"assignment": "Si–N stretch of NH on Ga and Si", "at": "N109", "share_percent": 53, "mixed_with": "skeletal bend at Si on three C and N (19%)", "modes": 1, "harmonic_per_cm": {"r²SCAN+rVV10": 898, "rev-vdW-DF2": 868, "PBEsol": 880}, "bond_Å": {"r²SCAN+rVV10": 1.735, "rev-vdW-DF2": 1.751, "PBEsol": 1.744}, "force_constant_eV_per_Å2": 18.9}, {"assignment": "rock of NH₂ on Ga", "at": "N103", "modes": 1, "harmonic_per_cm": {"r²SCAN+rVV10": 875, "rev-vdW-DF2": 872, "PBEsol": 867}, "harmonic_with_D_per_cm": 643, "normal_intensity_km_per_mol": {"r²SCAN+rVV10": 0.6, "rev-vdW-DF2": 0.2, "PBEsol": 1.0}}, {"assignment": "rock of CH₃ on Si", "at": "C146 C150 C154", "share_percent": 73, "modes": 3, "harmonic_per_cm": {"r²SCAN+rVV10": 836, "rev-vdW-DF2": 818, "PBEsol": 815}, "range_per_cm": [822, 841], "by_field_per_cm": {"normal": 840, "in_plane": 835}, "harmonic_with_D_per_cm": 710, "normal_intensity_km_per_mol": {"r²SCAN+rVV10": 17, "rev-vdW-DF2": 18, "PBEsol": 14}, "in_plane_intensity_km_per_mol": {"PBEsol": 260}}, {"assignment": "rock of CH₃ on Si", "at": "C146 C150 C154", "share_percent": 65, "mixed_with": "antisymmetric Si–C stretch of CH₃ on Si (19%)", "modes": 2, "harmonic_per_cm": {"r²SCAN+rVV10": 752, "rev-vdW-DF2": 739, "PBEsol": 738}, "range_per_cm": [747, 758], "harmonic_with_D_per_cm": 612, "normal_intensity_km_per_mol": {"r²SCAN+rVV10": 4.4, "rev-vdW-DF2": 3.6, "PBEsol": 3.4}, "in_plane_intensity_km_per_mol": {"PBEsol": 92}}, {"assignment": "wag of NH₂ on Ga", "at": "N103", "modes": 1, "harmonic_per_cm": {"r²SCAN+rVV10": 709, "rev-vdW-DF2": 716, "PBEsol": 720}, "harmonic_with_D_per_cm": 529, "normal_intensity_km_per_mol": {"r²SCAN+rVV10": 0.2, "rev-vdW-DF2": 0.2, "PBEsol": 2.0}}, {"assignment": "antisymmetric Si–C stretch of CH₃ on Si", "at": "C146 C150 C154", "share_percent": 60, "mixed_with": "rock of CH₃ on Si (35%)", "modes": 2, "harmonic_per_cm": {"r²SCAN+rVV10": 683, "rev-vdW-DF2": 668, "PBEsol": 667}, "range_per_cm": [672, 687], "harmonic_with_D_per_cm": 565, "normal_intensity_km_per_mol": {"r²SCAN+rVV10": 1.6, "rev-vdW-DF2": 1.9, "PBEsol": 1.9}, "bond_Å": {"r²SCAN+rVV10": 1.876, "rev-vdW-DF2": 1.887, "PBEsol": 1.879}, "force_constant_eV_per_Å2": 14.2}, {"assignment": "rock of CH₃ on Si", "at": "C146 C150 C154", "modes": 1, "harmonic_per_cm": {"r²SCAN+rVV10": 659, "rev-vdW-DF2": 651, "PBEsol": 641}, "harmonic_with_D_per_cm": 496, "normal_intensity_km_per_mol": {"r²SCAN+rVV10": 0.2, "rev-vdW-DF2": 0.5, "PBEsol": 0.0}}, {"assignment": "bend of NH on Ga and Si", "at": "N109", "share_percent": 58, "modes": 1, "harmonic_per_cm": {"r²SCAN+rVV10": 637, "rev-vdW-DF2": 629, "PBEsol": 626}}, {"assignment": "symmetric Si–C stretch of CH₃ on Si", "at": "C146 C150 C154", "modes": 1, "harmonic_per_cm": {"r²SCAN+rVV10": 627, "rev-vdW-DF2": 608, "PBEsol": 615}, "harmonic_with_D_per_cm": 558, "normal_intensity_km_per_mol": {"r²SCAN+rVV10": 0.1, "rev-vdW-DF2": 0.0, "PBEsol": 0.0}, "bond_Å": {"r²SCAN+rVV10": 1.877, "rev-vdW-DF2": 1.888, "PBEsol": 1.88}, "force_constant_eV_per_Å2": 14.1}, {"assignment": "Ga–N stretch of NH₂ on Ga", "at": "N103", "modes": 1, "harmonic_per_cm": {"r²SCAN+rVV10": 594, "rev-vdW-DF2": 569, "PBEsol": 582}, "harmonic_with_D_per_cm": 577, "bond_Å": {"r²SCAN+rVV10": 1.889, "rev-vdW-DF2": 1.903, "PBEsol": 1.89}, "force_constant_eV_per_Å2": 13.5}, {"assignment": "Ga–N stretch of NH on Ga and Si", "at": "N109", "share_percent": 42, "mixed_with": "Si–N stretch of NH on Ga and Si (16%)", "modes": 1, "harmonic_per_cm": {"r²SCAN+rVV10": 499, "rev-vdW-DF2": 481, "PBEsol": 479}, "harmonic_with_D_per_cm": 443, "normal_intensity_km_per_mol": {"r²SCAN+rVV10": 1.6, "rev-vdW-DF2": 1.0, "PBEsol": 0.1}, "bond_Å": {"r²SCAN+rVV10": 1.893, "rev-vdW-DF2": 1.906, "PBEsol": 1.892}, "force_constant_eV_per_Å2": 12.4}], "strongest_left_out_for_their_coupling": ["antisymmetric Ga–N stretch of NH on three Ga", "torsion of NH₂ on Ga", "skeletal bend at Ga on four N", "symmetric Ga–N stretch of NH on three Ga"], "agreement": "rev-vdW-DF2's wavenumbers lie a mean 2.3% below r²SCAN+rVV10's, and it agrees on the order of 48 of 49 pairs of bands 20 to 200 cm⁻¹ apart. PBEsol's wavenumbers lie a mean 2.4% below r²SCAN+rVV10's, and it agrees on the order of 49 of 49 pairs of bands 20 to 200 cm⁻¹ apart.", "positions_Å": "Ga87 0.49 9.04 16.36; Ga89 3.26 10.60 16.38; N96 4.83 7.76 16.25; N103 0.82 8.27 18.05; H104 0.91 8.95 18.80; H105 0.05 7.65 18.31; N109 3.41 10.06 18.19; H111 3.04 9.11 18.26; H120 4.67 8.09 17.20; Si145 3.03 10.91 19.66; C146 3.83 12.60 19.69; H147 3.84 13.08 18.71; H148 3.27 13.26 20.36; H149 4.86 12.56 20.05; C150 1.19 11.18 19.96; H151 1.06 11.90 20.78; H152 0.66 10.27 20.26; H153 0.67 11.61 19.09; C154 3.67 9.88 21.09; H155 3.21 8.88 21.09; H156 3.43 10.34 22.06; H157 4.75 9.75 21.03"}, "difference_spectrum": {"about": "r²SCAN+rVV10's harmonic spectrum of the moving groups alone, after the step less before, for a field along the normal, with Gaussian lines 20 cm⁻¹ wide at half height. A band that only shifts makes a loss beside a gain, though one of the two can be too low or too weak to be listed. Gases aren't included. Nor are any groups that were held, whose intensities can change by as much or more, as an adsorbate screens or turns them.", "peaks": [{"per_cm": 3550, "mostly": "antisymmetric N–H stretch of hydrogen-bonded NH₂ on Ga"}, {"per_cm": 3400, "mostly": "N–H stretch of weakly hydrogen-bonded NH on three Ga"}, {"per_cm": 3329, "mostly": "N–H stretch of weakly hydrogen-bonded NH on three Ga"}, {"per_cm": 3086, "mostly": "antisymmetric C–H stretch of CH₃ on Si"}, {"per_cm": 3002, "gain": 3.9, "mostly": "symmetric C–H stretch of CH₃ on Si"}, {"per_cm": 1563, "mostly": "scissor of NH₂ on Ga"}, {"per_cm": 1453, "gain": 9.5, "mostly": "antisymmetric deformation of CH₃ on Si"}, {"per_cm": 1261, "gain": 16, "mostly": "umbrella of CH₃ on Si"}, {"per_cm": 1179, "mostly": "bend of NH on Ga and Si"}], "held_groups": "By PBEsol's forces in fields of ±0.1 V/Å, and with each bond as a local mode, the held bonds' stretches' summed normal intensity goes from 64 to 70 km/mol for 13 N–H."}, "notes": ["In PBEsol's structure after the step, bonds point up to 56° away from their directions in r²SCAN+rVV10's (most of all C146–H147), so the two methods' values are for different conformers."], "run_times": ["r²SCAN+rVV10 relaxation in VASP, after a rough warm-up in PBEsol, 2 runs (144 to 156 atoms): 1,072 to 1,553 s each on 32 vCPUs (AMD EPYC, Intel Xeon).", "r²SCAN+rVV10 force constants and dipole derivatives by finite differences in VASP, after a rough warm-up in PBEsol, 10 runs (144 to 156 atoms): 2,509 to 9,351 s each on 32 vCPUs (AMD EPYC, Intel Xeon).", "r²SCAN+rVV10 forces in two fields along the normal in VASP, after a rough warm-up in PBEsol, 2 runs (144 to 156 atoms): 1,077 to 1,211 s each on 32 vCPUs (AMD EPYC).", "rev-vdW-DF2 relaxation in VASP, after a rough warm-up in PBEsol, 2 runs (144 to 156 atoms): 1,025 to 1,605 s each on 16 vCPUs (AMD EPYC, Intel Xeon).", "rev-vdW-DF2 force constants and dipole derivatives by finite differences in VASP, after a rough warm-up in PBEsol, 8 runs (144 to 156 atoms): 2,082 to 8,147 s each on 16 vCPUs (AMD EPYC).", "rev-vdW-DF2 forces in two fields along the normal in VASP, after a rough warm-up in PBEsol, 2 runs (144 to 156 atoms): 885 to 1,132 s each on 16 vCPUs (AMD EPYC, Intel Xeon).", "PBEsol relaxation in VASP, after a rough warm-up in PBEsol, 2 runs (144 to 156 atoms): 924 to 4,563 s each on 16 vCPUs (AMD EPYC).", "PBEsol force constants and dipole derivatives by finite differences in VASP, after a rough warm-up in PBEsol, 8 runs (144 to 156 atoms): 1,035 to 6,263 s each on 16 vCPUs (AMD EPYC, Intel Xeon).", "PBEsol Born charges by perturbation theory in VASP, after a rough warm-up in PBEsol, 2 runs (144 to 156 atoms): 7,022 to 8,797 s each on 16 vCPUs (AMD EPYC).", "PBEsol forces in two fields along the normal in VASP, after a rough warm-up in PBEsol, 2 runs (144 to 156 atoms): 526 to 591 s each on 16 vCPUs (AMD EPYC)."]}